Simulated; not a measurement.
{"series": "On amorphous SiO₂ with 4.1 F per nm², a reagent hands one CH₃ to one Si atom, and leaves with one of the surface's halogen atoms", "what_changes": "the reagent", "about": "These values are gathered from the members' own records, and the series may have further members that aren't given here. A pair of members is compared in the methods that have both. The methods disagree on it if two put it in opposite orders, each by more than any stated margin, and it's otherwise too close to tell if one is within that margin. Signs are counted likewise. A percentage is null where the mean size is within the margin. Agreement between methods doesn't show that they're right.", "quantities": [{"quantity": "the barrier from the lowest earlier minimum on the surface to the saddle, in eV", "methods_and_checks": ["A model of a step in thermal atomic layer etching. Materials and reagents are varied systematically, so this pair needn't be a known or workable etch. A star marks what is bound to the surface. Each gas is the one written molecule, though some would condense or form dimers, as those of Al and Ga do strongly. Plane-wave PAW DFT on slabs in the DFT code, with no zero-point terms. A learned potential proposed the structures, r²SCAN+rVV10 converged them, and any other method is a single point on those. This sort missed our check against the temperatures at which chlorosilanes begin to exchange Cl for F on fluoride powders, which tests only an order. Over 14 cases, the path's highest point over the free reagent in r²SCAN+rVV10 put 16 of 22 like pairs (73%) in the measured order, where the mark was 75% and chance gives 50%. No other reagent or sort of surface was tested. Si(CH₃)₄, which doesn't react, lay above SiCl₄ on 5 of the 5 fluorides that have both values, where the mark was 5 of 6. No single step's measured barrier was found. RPBE has no dispersion term, so can put a state that dispersion binds, as it does a large adsorbed molecule, far too high. The methods' agreement is therefore also counted without it. A value “on a cluster” is a hybrid's on the slab, corrected to the named method on a cluster that is cut from it, and so isn't independent of that hybrid's. A search with twice the effort and another seed led DFT to a highest saddle or a product over 0.1 eV lower in 8 of 28 repeated cases (by up to 1.19 eV), and to another sort of outcome in 3. On bare oxides alone, it found a lower one in 4 of 7. "], "members": [{"member": "Al(CH₃)₃", "note": "F* + Al(CH₃)₃ → CH₃* + AlF(CH₃)₂. Al goes to a terminal F of the same Si atom. It's on the prepared surface, which can rebuild to a lower form. Its own record lists a doubt.", "r²SCAN+rVV10": 0.83, "CCSD(T) on a cluster": 0.99, "HSE06-D3(BJ)": 0.92, "rev-vdW-DF2": 0.87, "RPBE": 0.89, "ωB97M-V": 0.91}, {"member": "AlCl(CH₃)₂", "note": "F* + AlCl(CH₃)₂ → CH₃* + AlFCl(CH₃). Al goes to a terminal F of the same Si atom. The Al–F bond is already made at the path's start, and its forming may have a barrier. It's on the prepared surface, which can rebuild to a lower form. Its own record lists a doubt.", "r²SCAN+rVV10": 1.25, "CCSD(T) on a cluster": 1.39, "HSE06-D3(BJ)": 1.3, "rev-vdW-DF2": 1.23, "RPBE": 1.18, "ωB97M-V": 1.33}, {"member": "B(CH₃)₃", "note": "F* + B(CH₃)₃ → CH₃* + BF(CH₃)₂. B goes to a terminal F of the same Si atom. It's on the prepared surface, which can rebuild to a lower form. Its own record lists a doubt.", "r²SCAN+rVV10": 1.99, "CCSD(T) on a cluster": 2.19, "HSE06-D3(BJ)": 2.04, "rev-vdW-DF2": 1.93, "RPBE": 1.78, "ωB97M-V": 2.04}, {"member": "Ga(CH₃)₃", "note": "F* + Ga(CH₃)₃ → CH₃* + GaF(CH₃)₂. Ga goes to a terminal F of the same Si atom. It's on the prepared surface, which can rebuild to a lower form. Its own record lists a doubt.", "r²SCAN+rVV10": 1.33, "CCSD(T) on a cluster": 1.54, "HSE06-D3(BJ)": 1.44, "rev-vdW-DF2": 1.33, "RPBE": 1.35, "ωB97M-V": 1.4}, {"member": "In(CH₃)₃", "note": "F* + In(CH₃)₃ → CH₃* + InF(CH₃)₂. In goes to a terminal F of the same Si atom. It's on the prepared surface, which can rebuild to a lower form. Its own record lists a doubt.", "r²SCAN+rVV10": 1.29, "CCSD(T) on a cluster": 1.48, "HSE06-D3(BJ)": 1.43, "rev-vdW-DF2": 1.26, "RPBE": 1.18, "ωB97M-V": 1.37}, {"member": "Si(CH₃)₄", "note": "F* + Si(CH₃)₄ → CH₃* + SiF(CH₃)₃. Si goes to a terminal F of the same Si atom. It's on the prepared surface, which can rebuild to a lower form. Its own record lists a doubt.", "r²SCAN+rVV10": 2.6, "CCSD(T) on a cluster": 2.85, "HSE06-D3(BJ)": 2.69, "rev-vdW-DF2": 2.53, "RPBE": 2.57, "ωB97M-V": 2.61}, {"member": "Zn(CH₃)₂", "note": "F* + Zn(CH₃)₂ → CH₃* + ZnF(CH₃). Zn goes to a terminal F of the same Si atom. It's on the prepared surface, which can rebuild to a lower form. Its own record lists a doubt.", "r²SCAN+rVV10": 1.5, "CCSD(T) on a cluster": 1.56, "HSE06-D3(BJ)": 1.58, "rev-vdW-DF2": 1.54, "RPBE": 1.44, "ωB97M-V": 1.54}], "agreement": {"margin": 0.03, "all methods but CCSD(T) on a cluster and RPBE": {"on_each_member's_sign": {"agree": 7, "disagree": 0}, "on_each_pair's_order": {"agree": 19, "disagree": 0, "too_close_to_tell": 2}}, "all methods": {"on_each_member's_sign": {"agree": 7, "disagree": 0}, "on_each_pair's_order": {"agree": 18, "disagree": 0, "too_close_to_tell": 3}}, "HSE06-D3(BJ) against r²SCAN+rVV10": {"on_each_member's_sign": {"agree": 7, "disagree": 0}, "on_each_pair's_order": {"agree": 20, "disagree": 0, "too_close_to_tell": 1}, "mean_difference": 0.0871, "mean_absolute_difference_as_percent_of_the_mean_size": 5.7, "mean_absolute_difference_in_changes_between_members_as_percent_of_their_mean_size": 5.7}, "rev-vdW-DF2 against r²SCAN+rVV10": {"on_each_member's_sign": {"agree": 7, "disagree": 0}, "on_each_pair's_order": {"agree": 20, "disagree": 0, "too_close_to_tell": 1}, "mean_difference": -0.0143, "mean_absolute_difference_as_percent_of_the_mean_size": 2.4, "mean_absolute_difference_in_changes_between_members_as_percent_of_their_mean_size": 8.0}, "ωB97M-V against r²SCAN+rVV10": {"on_each_member's_sign": {"agree": 7, "disagree": 0}, "on_each_pair's_order": {"agree": 20, "disagree": 0, "too_close_to_tell": 1}, "mean_difference": 0.0586, "mean_absolute_difference_as_percent_of_the_mean_size": 3.8, "mean_absolute_difference_in_changes_between_members_as_percent_of_their_mean_size": 4.6}, "CCSD(T) on a cluster against r²SCAN+rVV10": {"on_each_member's_sign": {"agree": 7, "disagree": 0}, "on_each_pair's_order": {"agree": 20, "disagree": 0, "too_close_to_tell": 1}, "mean_difference": 0.173, "mean_absolute_difference_as_percent_of_the_mean_size": 11.2, "mean_absolute_difference_in_changes_between_members_as_percent_of_their_mean_size": 10.7}, "RPBE against r²SCAN+rVV10": {"on_each_member's_sign": {"agree": 7, "disagree": 0}, "on_each_pair's_order": {"agree": 20, "disagree": 0, "too_close_to_tell": 1}, "mean_difference": -0.0571, "mean_absolute_difference_as_percent_of_the_mean_size": 5.2, "mean_absolute_difference_in_changes_between_members_as_percent_of_their_mean_size": 15.9}}}, {"quantity": "the largest rise on the whole way from the reactants to the products, any desorption included, in eV", "methods_and_checks": ["A model of a step in thermal atomic layer etching. Materials and reagents are varied systematically, so this pair needn't be a known or workable etch. A star marks what is bound to the surface. Each gas is the one written molecule, though some would condense or form dimers, as those of Al and Ga do strongly. Plane-wave PAW DFT on slabs in the DFT code, with no zero-point terms. A learned potential proposed the structures, r²SCAN+rVV10 converged them, and any other method is a single point on those. This sort missed our check against the temperatures at which chlorosilanes begin to exchange Cl for F on fluoride powders, which tests only an order. Over 14 cases, the path's highest point over the free reagent in r²SCAN+rVV10 put 16 of 22 like pairs (73%) in the measured order, where the mark was 75% and chance gives 50%. No other reagent or sort of surface was tested. Si(CH₃)₄, which doesn't react, lay above SiCl₄ on 5 of the 5 fluorides that have both values, where the mark was 5 of 6. No single step's measured barrier was found. RPBE has no dispersion term, so can put a state that dispersion binds, as it does a large adsorbed molecule, far too high. The methods' agreement is therefore also counted without it. A value “on a cluster” is a hybrid's on the slab, corrected to the named method on a cluster that is cut from it, and so isn't independent of that hybrid's. A search with twice the effort and another seed led DFT to a highest saddle or a product over 0.1 eV lower in 8 of 28 repeated cases (by up to 1.19 eV), and to another sort of outcome in 3. On bare oxides alone, it found a lower one in 4 of 7. "], "members": [{"member": "Al(CH₃)₃", "note": "F* + Al(CH₃)₃ → CH₃* + AlF(CH₃)₂. Al goes to a terminal F of the same Si atom. It's on the prepared surface, which can rebuild to a lower form. Its own record lists a doubt.", "r²SCAN+rVV10": 0.83, "CCSD(T) on a cluster": 0.99, "HSE06-D3(BJ)": 0.92, "rev-vdW-DF2": 0.87, "RPBE": 1.13, "ωB97M-V": 0.91}, {"member": "AlCl(CH₃)₂", "note": "F* + AlCl(CH₃)₂ → CH₃* + AlFCl(CH₃). Al goes to a terminal F of the same Si atom. The Al–F bond is already made at the path's start, and its forming may have a barrier. It's on the prepared surface, which can rebuild to a lower form. Its own record lists a doubt.", "r²SCAN+rVV10": 1.25, "CCSD(T) on a cluster": 1.39, "HSE06-D3(BJ)": 1.3, "rev-vdW-DF2": 1.23, "RPBE": 1.32, "ωB97M-V": 1.33}, {"member": "B(CH₃)₃", "note": "F* + B(CH₃)₃ → CH₃* + BF(CH₃)₂. B goes to a terminal F of the same Si atom. It's on the prepared surface, which can rebuild to a lower form. Its own record lists a doubt.", "r²SCAN+rVV10": 1.99, "CCSD(T) on a cluster": 2.19, "HSE06-D3(BJ)": 2.04, "rev-vdW-DF2": 1.93, "RPBE": 2.23, "ωB97M-V": 2.04}, {"member": "Ga(CH₃)₃", "note": "F* + Ga(CH₃)₃ → CH₃* + GaF(CH₃)₂. Ga goes to a terminal F of the same Si atom. It's on the prepared surface, which can rebuild to a lower form. Its own record lists a doubt.", "r²SCAN+rVV10": 1.33, "CCSD(T) on a cluster": 1.54, "HSE06-D3(BJ)": 1.44, "rev-vdW-DF2": 1.33, "RPBE": 1.66, "ωB97M-V": 1.4}, {"member": "In(CH₃)₃", "note": "F* + In(CH₃)₃ → CH₃* + InF(CH₃)₂. In goes to a terminal F of the same Si atom. It's on the prepared surface, which can rebuild to a lower form. Its own record lists a doubt.", "r²SCAN+rVV10": 1.29, "CCSD(T) on a cluster": 1.48, "HSE06-D3(BJ)": 1.43, "rev-vdW-DF2": 1.26, "RPBE": 1.5, "ωB97M-V": 1.37}, {"member": "Si(CH₃)₄", "note": "F* + Si(CH₃)₄ → CH₃* + SiF(CH₃)₃. Si goes to a terminal F of the same Si atom. It's on the prepared surface, which can rebuild to a lower form. Its own record lists a doubt.", "r²SCAN+rVV10": 2.6, "CCSD(T) on a cluster": 2.85, "HSE06-D3(BJ)": 2.69, "rev-vdW-DF2": 2.53, "RPBE": 3.04, "ωB97M-V": 2.61}, {"member": "Zn(CH₃)₂", "note": "F* + Zn(CH₃)₂ → CH₃* + ZnF(CH₃). Zn goes to a terminal F of the same Si atom. It's on the prepared surface, which can rebuild to a lower form. Its own record lists a doubt.", "r²SCAN+rVV10": 1.5, "CCSD(T) on a cluster": 1.56, "HSE06-D3(BJ)": 1.58, "rev-vdW-DF2": 1.54, "RPBE": 1.76, "ωB97M-V": 1.54}], "agreement": {"margin": 0.03, "all methods but CCSD(T) on a cluster and RPBE": {"on_each_member's_sign": {"agree": 7, "disagree": 0}, "on_each_pair's_order": {"agree": 19, "disagree": 0, "too_close_to_tell": 2}}, "all methods": {"on_each_member's_sign": {"agree": 7, "disagree": 0}, "on_each_pair's_order": {"agree": 18, "disagree": 0, "too_close_to_tell": 3}}, "HSE06-D3(BJ) against r²SCAN+rVV10": {"on_each_member's_sign": {"agree": 7, "disagree": 0}, "on_each_pair's_order": {"agree": 20, "disagree": 0, "too_close_to_tell": 1}, "mean_difference": 0.0871, "mean_absolute_difference_as_percent_of_the_mean_size": 5.7, "mean_absolute_difference_in_changes_between_members_as_percent_of_their_mean_size": 5.7}, "rev-vdW-DF2 against r²SCAN+rVV10": {"on_each_member's_sign": {"agree": 7, "disagree": 0}, "on_each_pair's_order": {"agree": 20, "disagree": 0, "too_close_to_tell": 1}, "mean_difference": -0.0143, "mean_absolute_difference_as_percent_of_the_mean_size": 2.4, "mean_absolute_difference_in_changes_between_members_as_percent_of_their_mean_size": 8.0}, "ωB97M-V against r²SCAN+rVV10": {"on_each_member's_sign": {"agree": 7, "disagree": 0}, "on_each_pair's_order": {"agree": 20, "disagree": 0, "too_close_to_tell": 1}, "mean_difference": 0.0586, "mean_absolute_difference_as_percent_of_the_mean_size": 3.8, "mean_absolute_difference_in_changes_between_members_as_percent_of_their_mean_size": 4.6}, "CCSD(T) on a cluster against r²SCAN+rVV10": {"on_each_member's_sign": {"agree": 7, "disagree": 0}, "on_each_pair's_order": {"agree": 20, "disagree": 0, "too_close_to_tell": 1}, "mean_difference": 0.173, "mean_absolute_difference_as_percent_of_the_mean_size": 11.2, "mean_absolute_difference_in_changes_between_members_as_percent_of_their_mean_size": 10.7}, "RPBE against r²SCAN+rVV10": {"on_each_member's_sign": {"agree": 7, "disagree": 0}, "on_each_pair's_order": {"agree": 21, "disagree": 0}, "mean_difference": 0.264, "mean_absolute_difference_as_percent_of_the_mean_size": 17.1, "mean_absolute_difference_in_changes_between_members_as_percent_of_their_mean_size": 20.1}}}, {"quantity": "the saddle's energy from the gas, in eV", "methods_and_checks": ["A model of a step in thermal atomic layer etching. Materials and reagents are varied systematically, so this pair needn't be a known or workable etch. A star marks what is bound to the surface. Each gas is the one written molecule, though some would condense or form dimers, as those of Al and Ga do strongly. Plane-wave PAW DFT on slabs in the DFT code, with no zero-point terms. A learned potential proposed the structures, r²SCAN+rVV10 converged them, and any other method is a single point on those. This sort missed our check against the temperatures at which chlorosilanes begin to exchange Cl for F on fluoride powders, which tests only an order. Over 14 cases, the path's highest point over the free reagent in r²SCAN+rVV10 put 16 of 22 like pairs (73%) in the measured order, where the mark was 75% and chance gives 50%. No other reagent or sort of surface was tested. Si(CH₃)₄, which doesn't react, lay above SiCl₄ on 5 of the 5 fluorides that have both values, where the mark was 5 of 6. No single step's measured barrier was found. RPBE has no dispersion term, so can put a state that dispersion binds, as it does a large adsorbed molecule, far too high. The methods' agreement is therefore also counted without it. A value “on a cluster” is a hybrid's on the slab, corrected to the named method on a cluster that is cut from it, and so isn't independent of that hybrid's. A search with twice the effort and another seed led DFT to a highest saddle or a product over 0.1 eV lower in 8 of 28 repeated cases (by up to 1.19 eV), and to another sort of outcome in 3. On bare oxides alone, it found a lower one in 4 of 7. "], "members": [{"member": "Al(CH₃)₃", "note": "F* + Al(CH₃)₃ → CH₃* + AlF(CH₃)₂. Al goes to a terminal F of the same Si atom. It's on the prepared surface, which can rebuild to a lower form. Its own record lists a doubt.", "r²SCAN+rVV10": 0.2, "CCSD(T) on a cluster": 0.37, "HSE06-D3(BJ)": 0.25, "rev-vdW-DF2": 0.34, "RPBE": 1.13, "ωB97M-V": 0.25}, {"member": "AlCl(CH₃)₂", "note": "F* + AlCl(CH₃)₂ → CH₃* + AlFCl(CH₃). Al goes to a terminal F of the same Si atom. The Al–F bond is already made at the path's start, and its forming may have a barrier. It's on the prepared surface, which can rebuild to a lower form. Its own record lists a doubt.", "r²SCAN+rVV10": 0.45, "CCSD(T) on a cluster": 0.62, "HSE06-D3(BJ)": 0.48, "rev-vdW-DF2": 0.58, "RPBE": 1.32, "ωB97M-V": 0.51}, {"member": "B(CH₃)₃", "note": "F* + B(CH₃)₃ → CH₃* + BF(CH₃)₂. B goes to a terminal F of the same Si atom. It's on the prepared surface, which can rebuild to a lower form. Its own record lists a doubt.", "r²SCAN+rVV10": 1.52, "CCSD(T) on a cluster": 1.7, "HSE06-D3(BJ)": 1.56, "rev-vdW-DF2": 1.54, "RPBE": 2.23, "ωB97M-V": 1.54}, {"member": "Ga(CH₃)₃", "note": "F* + Ga(CH₃)₃ → CH₃* + GaF(CH₃)₂. Ga goes to a terminal F of the same Si atom. It's on the prepared surface, which can rebuild to a lower form. Its own record lists a doubt.", "r²SCAN+rVV10": 0.71, "CCSD(T) on a cluster": 0.92, "HSE06-D3(BJ)": 0.79, "rev-vdW-DF2": 0.83, "RPBE": 1.66, "ωB97M-V": 0.77}, {"member": "In(CH₃)₃", "note": "F* + In(CH₃)₃ → CH₃* + InF(CH₃)₂. In goes to a terminal F of the same Si atom. It's on the prepared surface, which can rebuild to a lower form. Its own record lists a doubt.", "r²SCAN+rVV10": 0.58, "CCSD(T) on a cluster": 0.78, "HSE06-D3(BJ)": 0.69, "rev-vdW-DF2": 0.7, "RPBE": 1.5, "ωB97M-V": 0.66}, {"member": "Si(CH₃)₄", "note": "F* + Si(CH₃)₄ → CH₃* + SiF(CH₃)₃. Si goes to a terminal F of the same Si atom. It's on the prepared surface, which can rebuild to a lower form. Its own record lists a doubt.", "r²SCAN+rVV10": 2.12, "CCSD(T) on a cluster": 2.34, "HSE06-D3(BJ)": 2.13, "rev-vdW-DF2": 2.12, "RPBE": 3.04, "ωB97M-V": 2.09}, {"member": "Zn(CH₃)₂", "note": "F* + Zn(CH₃)₂ → CH₃* + ZnF(CH₃). Zn goes to a terminal F of the same Si atom. It's on the prepared surface, which can rebuild to a lower form. Its own record lists a doubt.", "r²SCAN+rVV10": 1.09, "CCSD(T) on a cluster": 1.16, "HSE06-D3(BJ)": 1.14, "rev-vdW-DF2": 1.23, "RPBE": 1.76, "ωB97M-V": 1.14}], "agreement": {"margin": 0.03, "all methods but CCSD(T) on a cluster and RPBE": {"on_each_member's_sign": {"agree": 7, "disagree": 0}, "on_each_pair's_order": {"agree": 21, "disagree": 0}}, "all methods": {"on_each_member's_sign": {"agree": 7, "disagree": 0}, "on_each_pair's_order": {"agree": 21, "disagree": 0}}, "HSE06-D3(BJ) against r²SCAN+rVV10": {"on_each_member's_sign": {"agree": 7, "disagree": 0}, "on_each_pair's_order": {"agree": 21, "disagree": 0}, "mean_difference": 0.0529, "mean_absolute_difference_as_percent_of_the_mean_size": 5.5, "mean_absolute_difference_in_changes_between_members_as_percent_of_their_mean_size": 4.9}, "rev-vdW-DF2 against r²SCAN+rVV10": {"on_each_member's_sign": {"agree": 7, "disagree": 0}, "on_each_pair's_order": {"agree": 21, "disagree": 0}, "mean_difference": 0.0957, "mean_absolute_difference_as_percent_of_the_mean_size": 10.0, "mean_absolute_difference_in_changes_between_members_as_percent_of_their_mean_size": 8.0}, "ωB97M-V against r²SCAN+rVV10": {"on_each_member's_sign": {"agree": 7, "disagree": 0}, "on_each_pair's_order": {"agree": 21, "disagree": 0}, "mean_difference": 0.0414, "mean_absolute_difference_as_percent_of_the_mean_size": 5.2, "mean_absolute_difference_in_changes_between_members_as_percent_of_their_mean_size": 5.0}, "CCSD(T) on a cluster against r²SCAN+rVV10": {"on_each_member's_sign": {"agree": 7, "disagree": 0}, "on_each_pair's_order": {"agree": 21, "disagree": 0}, "mean_difference": 0.174, "mean_absolute_difference_as_percent_of_the_mean_size": 18.3, "mean_absolute_difference_in_changes_between_members_as_percent_of_their_mean_size": 6.7}, "RPBE against r²SCAN+rVV10": {"on_each_member's_sign": {"agree": 7, "disagree": 0}, "on_each_pair's_order": {"agree": 21, "disagree": 0}, "mean_difference": 0.853, "mean_absolute_difference_as_percent_of_the_mean_size": 89.5, "mean_absolute_difference_in_changes_between_members_as_percent_of_their_mean_size": 15.8}}}, {"quantity": "the adsorption energy, in eV", "methods_and_checks": ["A model of a step in thermal atomic layer etching. Materials and reagents are varied systematically, so this pair needn't be a known or workable etch. A star marks what is bound to the surface. Each gas is the one written molecule, though some would condense or form dimers, as those of Al and Ga do strongly. Plane-wave PAW DFT on slabs in the DFT code, with no zero-point terms. A learned potential proposed the structures, r²SCAN+rVV10 converged them, and any other method is a single point on those. This sort missed our check against the temperatures at which chlorosilanes begin to exchange Cl for F on fluoride powders, which tests only an order. Over 14 cases, the path's highest point over the free reagent in r²SCAN+rVV10 put 16 of 22 like pairs (73%) in the measured order, where the mark was 75% and chance gives 50%. No other reagent or sort of surface was tested. Si(CH₃)₄, which doesn't react, lay above SiCl₄ on 5 of the 5 fluorides that have both values, where the mark was 5 of 6. No single step's measured barrier was found. RPBE has no dispersion term, so can put a state that dispersion binds, as it does a large adsorbed molecule, far too high. The methods' agreement is therefore also counted without it. A value “on a cluster” is a hybrid's on the slab, corrected to the named method on a cluster that is cut from it, and so isn't independent of that hybrid's. A search with twice the effort and another seed led DFT to a highest saddle or a product over 0.1 eV lower in 8 of 28 repeated cases (by up to 1.19 eV), and to another sort of outcome in 3. On bare oxides alone, it found a lower one in 4 of 7. "], "members": [{"member": "Al(CH₃)₃", "note": "F* + Al(CH₃)₃ → CH₃* + AlF(CH₃)₂. It's on the prepared surface, which can rebuild to a lower form. Its own record lists a doubt.", "r²SCAN+rVV10": -0.64, "CCSD(T) on a cluster": -0.62, "HSE06-D3(BJ)": -0.67, "rev-vdW-DF2": -0.53, "RPBE": 0.24, "ωB97M-V": -0.66}, {"member": "AlCl(CH₃)₂", "note": "F* + AlCl(CH₃)₂ → CH₃* + AlFCl(CH₃). The gas is bound as an adduct, by its Al to the surface's F. It's on the prepared surface, which can rebuild to a lower form. Its own record lists a doubt.", "r²SCAN+rVV10": -0.8, "CCSD(T) on a cluster": -0.77, "HSE06-D3(BJ)": -0.83, "rev-vdW-DF2": -0.65, "RPBE": 0.14, "ωB97M-V": -0.82}, {"member": "B(CH₃)₃", "note": "F* + B(CH₃)₃ → CH₃* + BF(CH₃)₂. It's on the prepared surface, which can rebuild to a lower form. Its own record lists a doubt.", "r²SCAN+rVV10": -0.47, "CCSD(T) on a cluster": -0.49, "HSE06-D3(BJ)": -0.49, "rev-vdW-DF2": -0.39, "RPBE": 0.45, "ωB97M-V": -0.5}, {"member": "Ga(CH₃)₃", "note": "F* + Ga(CH₃)₃ → CH₃* + GaF(CH₃)₂. It's on the prepared surface, which can rebuild to a lower form. Its own record lists a doubt.", "r²SCAN+rVV10": -0.62, "CCSD(T) on a cluster": -0.61, "HSE06-D3(BJ)": -0.65, "rev-vdW-DF2": -0.51, "RPBE": 0.31, "ωB97M-V": -0.63}, {"member": "In(CH₃)₃", "note": "F* + In(CH₃)₃ → CH₃* + InF(CH₃)₂. It's on the prepared surface, which can rebuild to a lower form. Its own record lists a doubt.", "r²SCAN+rVV10": -0.71, "CCSD(T) on a cluster": -0.7, "HSE06-D3(BJ)": -0.74, "rev-vdW-DF2": -0.56, "RPBE": 0.31, "ωB97M-V": -0.71}, {"member": "Si(CH₃)₄", "note": "F* + Si(CH₃)₄ → CH₃* + SiF(CH₃)₃. It's on the prepared surface, which can rebuild to a lower form. Its own record lists a doubt.", "r²SCAN+rVV10": -0.48, "CCSD(T) on a cluster": -0.51, "HSE06-D3(BJ)": -0.57, "rev-vdW-DF2": -0.41, "RPBE": 0.47, "ωB97M-V": -0.52}, {"member": "Zn(CH₃)₂", "note": "F* + Zn(CH₃)₂ → CH₃* + ZnF(CH₃). It's on the prepared surface, which can rebuild to a lower form. Its own record lists a doubt.", "r²SCAN+rVV10": -0.42, "CCSD(T) on a cluster": -0.4, "HSE06-D3(BJ)": -0.44, "rev-vdW-DF2": -0.3, "RPBE": 0.33, "ωB97M-V": -0.4}], "agreement": {"margin": 0.03, "all methods but CCSD(T) on a cluster and RPBE": {"on_each_member's_sign": {"agree": 7, "disagree": 0}, "on_each_pair's_order": {"agree": 18, "disagree": 0, "too_close_to_tell": 3}}, "all methods": {"on_each_member's_sign": {"agree": 0, "disagree": 7}, "on_each_pair's_order": {"agree": 13, "disagree": 3, "too_close_to_tell": 5}}, "HSE06-D3(BJ) against r²SCAN+rVV10": {"on_each_member's_sign": {"agree": 7, "disagree": 0}, "on_each_pair's_order": {"agree": 19, "disagree": 0, "too_close_to_tell": 2}, "mean_difference": -0.0357, "mean_absolute_difference_as_percent_of_the_mean_size": 6.0, "mean_absolute_difference_in_changes_between_members_as_percent_of_their_mean_size": 12.9}, "rev-vdW-DF2 against r²SCAN+rVV10": {"on_each_member's_sign": {"agree": 7, "disagree": 0}, "on_each_pair's_order": {"agree": 18, "disagree": 0, "too_close_to_tell": 3}, "mean_difference": 0.113, "mean_absolute_difference_as_percent_of_the_mean_size": 19.1, "mean_absolute_difference_in_changes_between_members_as_percent_of_their_mean_size": 21.9}, "ωB97M-V against r²SCAN+rVV10": {"on_each_member's_sign": {"agree": 7, "disagree": 0}, "on_each_pair's_order": {"agree": 19, "disagree": 0, "too_close_to_tell": 2}, "mean_difference": -0.0143, "mean_absolute_difference_as_percent_of_the_mean_size": 3.4, "mean_absolute_difference_in_changes_between_members_as_percent_of_their_mean_size": 14.0}, "CCSD(T) on a cluster against r²SCAN+rVV10": {"on_each_member's_sign": {"agree": 7, "disagree": 0}, "on_each_pair's_order": {"agree": 19, "disagree": 0, "too_close_to_tell": 2}, "mean_difference": 0.00571, "mean_absolute_difference_as_percent_of_the_mean_size": 3.4, "mean_absolute_difference_in_changes_between_members_as_percent_of_their_mean_size": 15.2}, "RPBE against r²SCAN+rVV10": {"on_each_member's_sign": {"agree": 0, "disagree": 7}, "on_each_pair's_order": {"agree": 13, "disagree": 3, "too_close_to_tell": 5}, "mean_difference": 0.913, "mean_absolute_difference_as_percent_of_the_mean_size": 154.3, "mean_absolute_difference_in_changes_between_members_as_percent_of_their_mean_size": 54.5}}}, {"quantity": "the reaction energy, in eV", "methods_and_checks": ["A model of a step in thermal atomic layer etching. Materials and reagents are varied systematically, so this pair needn't be a known or workable etch. A star marks what is bound to the surface. Each gas is the one written molecule, though some would condense or form dimers, as those of Al and Ga do strongly. Plane-wave PAW DFT on slabs in the DFT code, with no zero-point terms. A learned potential proposed the structures, r²SCAN+rVV10 converged them, and any other method is a single point on those. This sort missed our check against the temperatures at which chlorosilanes begin to exchange Cl for F on fluoride powders, which tests only an order. Over 14 cases, the path's highest point over the free reagent in r²SCAN+rVV10 put 16 of 22 like pairs (73%) in the measured order, where the mark was 75% and chance gives 50%. No other reagent or sort of surface was tested. Si(CH₃)₄, which doesn't react, lay above SiCl₄ on 5 of the 5 fluorides that have both values, where the mark was 5 of 6. No single step's measured barrier was found. RPBE has no dispersion term, so can put a state that dispersion binds, as it does a large adsorbed molecule, far too high. The methods' agreement is therefore also counted without it. A value “on a cluster” is a hybrid's on the slab, corrected to the named method on a cluster that is cut from it, and so isn't independent of that hybrid's. A search with twice the effort and another seed led DFT to a highest saddle or a product over 0.1 eV lower in 8 of 28 repeated cases (by up to 1.19 eV), and to another sort of outcome in 3. On bare oxides alone, it found a lower one in 4 of 7. "], "members": [{"member": "Al(CH₃)₃", "note": "F* + Al(CH₃)₃ → CH₃* + AlF(CH₃)₂. It's on the prepared surface, which can rebuild to a lower form. Its own record lists a doubt.", "r²SCAN+rVV10": -0.7, "CCSD(T) on a cluster": -0.69, "HSE06-D3(BJ)": -0.72, "rev-vdW-DF2": -0.77, "RPBE": -0.71, "ωB97M-V": -0.72}, {"member": "AlCl(CH₃)₂", "note": "F* + AlCl(CH₃)₂ → CH₃* + AlFCl(CH₃). It's on the prepared surface, which can rebuild to a lower form. Its own record lists a doubt.", "r²SCAN+rVV10": -0.54, "CCSD(T) on a cluster": -0.55, "HSE06-D3(BJ)": -0.55, "rev-vdW-DF2": -0.6, "RPBE": -0.55, "ωB97M-V": -0.56}, {"member": "B(CH₃)₃", "note": "F* + B(CH₃)₃ → CH₃* + BF(CH₃)₂. It's on the prepared surface, which can rebuild to a lower form. Its own record lists a doubt.", "r²SCAN+rVV10": -0.17, "CCSD(T) on a cluster": -0.14, "HSE06-D3(BJ)": -0.23, "rev-vdW-DF2": -0.24, "RPBE": -0.23, "ωB97M-V": -0.21}, {"member": "Ga(CH₃)₃", "note": "F* + Ga(CH₃)₃ → CH₃* + GaF(CH₃)₂. It's on the prepared surface, which can rebuild to a lower form. Its own record lists a doubt.", "r²SCAN+rVV10": 0.06, "CCSD(T) on a cluster": 0.16, "HSE06-D3(BJ)": 0.04, "rev-vdW-DF2": -0.03, "RPBE": -0.01, "ωB97M-V": 0.07}, {"member": "In(CH₃)₃", "note": "F* + In(CH₃)₃ → CH₃* + InF(CH₃)₂. It's on the prepared surface, which can rebuild to a lower form. Its own record lists a doubt.", "r²SCAN+rVV10": 0.09, "CCSD(T) on a cluster": 0.22, "HSE06-D3(BJ)": 0.11, "rev-vdW-DF2": 0.0, "RPBE": 0.01, "ωB97M-V": 0.14}, {"member": "Si(CH₃)₄", "note": "F* + Si(CH₃)₄ → CH₃* + SiF(CH₃)₃. It's on the prepared surface, which can rebuild to a lower form. Its own record lists a doubt.", "r²SCAN+rVV10": -0.22, "CCSD(T) on a cluster": -0.19, "HSE06-D3(BJ)": -0.23, "rev-vdW-DF2": -0.25, "RPBE": -0.23, "ωB97M-V": -0.25}, {"member": "Zn(CH₃)₂", "note": "F* + Zn(CH₃)₂ → CH₃* + ZnF(CH₃). It's on the prepared surface, which can rebuild to a lower form. Its own record lists a doubt.", "r²SCAN+rVV10": 0.3, "CCSD(T) on a cluster": 0.38, "HSE06-D3(BJ)": 0.25, "rev-vdW-DF2": 0.2, "RPBE": 0.22, "ωB97M-V": 0.28}], "agreement": {"margin": 0.03, "all methods but CCSD(T) on a cluster and RPBE": {"on_each_member's_sign": {"agree": 5, "disagree": 0, "too_close_to_tell": 2}, "on_each_pair's_order": {"agree": 19, "disagree": 0, "too_close_to_tell": 2}}, "all methods": {"on_each_member's_sign": {"agree": 5, "disagree": 0, "too_close_to_tell": 2}, "on_each_pair's_order": {"agree": 19, "disagree": 0, "too_close_to_tell": 2}}, "HSE06-D3(BJ) against r²SCAN+rVV10": {"on_each_member's_sign": {"agree": 7, "disagree": 0}, "on_each_pair's_order": {"agree": 19, "disagree": 0, "too_close_to_tell": 2}, "mean_difference": -0.0214, "mean_absolute_difference_as_percent_of_the_mean_size": 9.1, "mean_absolute_difference_in_changes_between_members_as_percent_of_their_mean_size": 7.3}, "rev-vdW-DF2 against r²SCAN+rVV10": {"on_each_member's_sign": {"agree": 5, "disagree": 0, "too_close_to_tell": 2}, "on_each_pair's_order": {"agree": 19, "disagree": 0, "too_close_to_tell": 2}, "mean_difference": -0.0729, "mean_absolute_difference_as_percent_of_the_mean_size": 24.5, "mean_absolute_difference_in_changes_between_members_as_percent_of_their_mean_size": 6.4}, "ωB97M-V against r²SCAN+rVV10": {"on_each_member's_sign": {"agree": 7, "disagree": 0}, "on_each_pair's_order": {"agree": 20, "disagree": 0, "too_close_to_tell": 1}, "mean_difference": -0.01, "mean_absolute_difference_as_percent_of_the_mean_size": 9.1, "mean_absolute_difference_in_changes_between_members_as_percent_of_their_mean_size": 7.7}, "CCSD(T) on a cluster against r²SCAN+rVV10": {"on_each_member's_sign": {"agree": 7, "disagree": 0}, "on_each_pair's_order": {"agree": 20, "disagree": 0, "too_close_to_tell": 1}, "mean_difference": 0.0529, "mean_absolute_difference_as_percent_of_the_mean_size": 18.8, "mean_absolute_difference_in_changes_between_members_as_percent_of_their_mean_size": 14.3}, "RPBE against r²SCAN+rVV10": {"on_each_member's_sign": {"agree": 5, "disagree": 0, "too_close_to_tell": 2}, "on_each_pair's_order": {"agree": 19, "disagree": 0, "too_close_to_tell": 2}, "mean_difference": -0.0457, "mean_absolute_difference_as_percent_of_the_mean_size": 15.4, "mean_absolute_difference_in_changes_between_members_as_percent_of_their_mean_size": 9.0}}}]}